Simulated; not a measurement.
{"formula": "Y3InTe6", "space_group": "Cmc2_1", "property": "Bader charges", "method": {"name": "r²SCAN+rVV10, with Bader's analysis of the density", "program": "our DFT code", "known_error": "In our tests on over 100 crystals, our DFT code's and VASP's mean charges of an element differed by 0.01 e in the median, and by about 0.3 e at most, in perchlorates, where our DFT code's match a calculation with all the electrons."}, "notes": ["Sites are numbered by element in the order of the structure's list, and are given only where an element's atoms differ by 0.05 e or more.", "A Bader charge is not an oxidation state: in a salt it's usually smaller, and in an alloy it also counts how the atoms share the space.", "Our own script averages the atoms' charges, and gives any maximum of the density on a bond between two like atoms of a non-metal or metalloid to those atoms.", "The values leave out spin–orbit coupling.", "The remaining notes are on the crystal's structure and ground state.", "Without spin–orbit coupling, a narrow gap in r²SCAN+rVV10 of a compound of Sb, Te, Hg or Tl can be too wide as well as too narrow.", "With spin–orbit coupling a gap in r²SCAN+rVV10 is usually too narrow, so it needn't be nearer the real one than the gap without."], "caution": "The crystal's structure or ground state is in some doubt; see the notes after the results.", "structure": {"cell": {"a": 12.069, "b": 14.922, "c": 7.32}, "sites": [["Y", "4a", 0, 0.0923, 0], ["Y", "8b", 0.1825, 0.4037, 0.108], ["In", "4a", 0, 0.2935, 0.6355], ["Te", "4a", 0, 0.2769, 0.2596], ["Te", "4a", 0, 0.4655, 0.8019], ["Te", "8b", 0.1641, 0.0391, 0.3008], ["Te", "8b", 0.1759, 0.2262, 0.8424]], "relaxed_in": "r²SCAN+rVV10", "starting_structure": "a calculated one from the Alexandria database"}, "values": {"mean_charges_e": {"Y": 1.85, "In": 0.81, "Te": -1.06}, "charges_of_unlike_sites_e": {"Te1": -0.91, "Te2": -1.07, "Te3": -1.21, "Te4": -0.98}, "mean_basin_volumes_Å3": {"Y": 16.9, "In": 24.2, "Te": 42.4}}, "ground_state": {"method": "r²SCAN+rVV10", "program": "our DFT code", "energy_above_hull_meV_per_atom": 50, "magnetic_order": "none"}, "notes_on_the_results": {"notes": ["The remaining notes are on the crystal's structure and ground state.", "The ground state's band edges weren't searched for again with spin–orbit coupling, so its gap with that may be too wide."]}, "run_times": {"this_property": ["Our DFT code, r²SCAN+rVV10 single point with Bader charges (20 atoms, 54 k-points): 18 s on 16 vCPUs (AMD EPYC)."]}}